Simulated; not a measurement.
{"what": "The passage of one NO molecule from the gas through graphene with a ten-atom hole (two fused rings) whose 8 rim atoms each carry one H.", "series": ["Gases through graphene with a ten-atom hole (two fused rings) whose 8 rim atoms each carry one H (the gas changes)", "NO through openings in graphene (the opening changes)", "NO through sheets with a ten-atom hole (two fused rings) whose 8 rim atoms each carry one H (the sheet changes)"], "method": "Plane-wave PAW DFT in VASP 6.6.1, with Gaussian smearing of 0.05 eV, and a correction of the energy for the cell's dipole. Structures, and every value that names no other method, are from r²SCAN+rVV10 on a shifted 2×2 k-mesh, at its own lattice constant. Structures, paths and vibrations are on quicker settings (450 eV, coarser grids and softer datasets), and the values under energies are single points at 500 eV. At each minimum and top the next lower total moment was tried too. So was the next higher, if the free guest and the empty sheet have that much, if moments were opposed, or if the gap for turning a spin was under 1.2 eV. Where a low-lying state had two or more unpaired electrons on separate atoms, one start with those opposed was tried as well. The values of HSE06+D3(BJ), rev-vdW-DF2, RPBE+D3(0) are single points at those structures, from r²SCAN+rVV10's lowest spin state and any of another total within 0.4 eV, and not their own minima or saddles. D3 is added by the library dftd3, with no three-body term. Each value under energies includes the change that r²SCAN+rVV10 gave on a shifted 4×4 k-mesh. The periodic cell is neutral, with one guest, and the sheet free-standing, with no substrate or field. Spin is collinear, with no spin–orbit coupling. Energies are static, with no zero-point or thermal terms, except where they say so.", "search": "The learned potential PET-MAD-S 1.6 proposed the structures. It relaxed the gas from 36 random places and turns within the sheet, each at a fixed height and within 3.3 Å of the defect's middle, and from ten above it. From 3 of the lowest of those in which the gas and the sheet stayed whole, it pulled the gas out to both sides, which gave 3 whole ways through. r²SCAN+rVV10 followed the lowest 2 unlike ones from end to end, by our own optimiser: each image was relaxed across the path, with a spring to its proposed place, and the saddles of any highest humps were then converged with no spring. A saddle's order was tested only in the gas's own vibrations. Minima were relaxed in r²SCAN+rVV10 with every atom free and the cell fixed. No way was tried on which the gas comes out in pieces or changes atoms with the sheet, and reactions weren't searched for, so a lower route or minimum may exist.", "lab_check": "This kind missed four of its five marks against measurements, in r²SCAN+rVV10, one of them only for want of two rates. The barriers out of bilayer silica's cage for Ar, Kr and Xe are 1% under, 11% over and 22% over those that we infer from release temperatures on Ru (Zhong et al., Adv. Funct. Mater. 29, 1806583), so their rise from Ar to Xe is 57% too steep. Ten wells on graphene are 19% deeper in all than values scaled from graphite's, and neon's twice as deep. Three wells' heights are within 4%. Of twelve measured limits on rates through perfect sheets, ten are met, and for two we have no rate. We found no measured barrier for a known vacancy, boundary or hole, so those are unchecked.", "known_errors": "The search can miss a lower path or minimum. Eight random cases were searched again, harder and from another seed: seven gave the same within 2 meV, and one a top 16% higher. In cells 1.8 times as large, three cases on graphene and h-BN had tops and wells within 7%. The other functionals are at the main one's lattice constant, so part of their spread is strain. In graphene and h-BN, RPBE gains about 0.8 eV for each Å by which the sheet's bonds lengthen in all, which can be most of a low barrier, and rev-vdW-DF2 a third of that. On the chalcogenides that turns the relaxations' noise into up to 0.01 eV, or all of helium's well. ", "definitions": "Energies count from the free, relaxed gas and the empty sheet, unless they say otherwise. The path runs from above the sheet to below it. A height is that of the gas's centre of mass over the sheet's middle plane, as that lies about the opening. A well is a minimum in which the gas is whole, and none of its atoms lies within 1.2 times their covalent radii's sum of one of the sheet's. A minimum that fails that test counts as bonded, but for a noble gas's. The energy that is simply called the well's is that of the lowest before the path's first hump, or where the faces are alike, of any deeper one after its last, whose mirror image would come first. One within the opening is any between the first and last humps, and can lie outside the sheet. The contacts are the shortest, and the tightest for the atoms' covalent radii, and needn't be whole shells. An element's widening is the mean move, away from the gas and within the sheet's plane, of its atom that is nearest to the gas and any up to 0.3 Å further. A tilt is the angle of the line from its N to its O from the upward normal.", "doubts": ["Some of these results are doubtful; see the notes after them."], "empty_sheet": {"cell": "C86H8", "lattice_constant_A": 2.456, "faces_are_alike": true, "widest_straight_channel_radius_to_the_nuclei_A": 2.15, "buckling_A": 0.02, "cell_moment_muB": 0, "about": "This is the lowest form that was found from starts near the plain cut. One whose atoms have hopped to other sites could be lower.", "largest_move_as_the_opening_relaxed_A": 0.33}, "free_gas": {"bonds_A": ["N–O 1.159"], "moment_muB": {"r²SCAN+rVV10": 1.0, "HSE06+D3(BJ)": 1.0, "rev-vdW-DF2": 1.0, "RPBE+D3(0)": 1.0}}, "outcome": "No well is given, as the one that was found proved unreliable.", "energies": {"top_over_the_free_gas_eV": {"r²SCAN+rVV10": 0.062, "HSE06+D3(BJ)": 0.312, "rev-vdW-DF2": -0.008, "RPBE+D3(0)": -0.141}}, "agreement": {"top_over_the_free_gas": "The 4 functionals span 0.45 eV (731% of r²SCAN+rVV10's value), and differ in sign.", "note": "At the top the sheet's bonds are 0.37 Å longer in all than when it is empty. By a fit across our cases, that alone lowers RPBE+D3(0)'s value by about 0.3 eV, as the sheet isn't at its own lattice constant, so the spread here isn't that of the fully relaxed methods."}, "the_gas's_vibrations_per_cm": {"about": "Harmonic, with the sheet held still, and negative where imaginary. Those under about 100 are within the noise.", "free": [1979], "at_the_top": [-21, 132, 164, 201, 1725], "along_the_path": -57}, "what_zero_point_energy_would_add_to_the_top_eV": 0.018, "rates": {"about": "Passages a second through one opening, from the gas at 1 bar, by harmonic transition-state theory with no tunnelling: the prefactor times exp(−top/kT). The prefactor has the ideal gas's free energy, and its vibrations and zero-point energy, free and at the top, with the sheet held still and soft or imaginary modes taken as at least 50 cm⁻¹. It counts one saddle, however many alike there are, and assumes that the opening is empty, so it's rough, by a factor of ten or more. A method whose rate would exceed that at which the gas arrives at the channel is left out.", "at_25_C": {"the_gas's_entropy_J_per_mol_K_without_its_orbital_degeneracy": 205, "log10_of_arrivals_per_s": 8.6, "log10_of_the_prefactor_per_s": 5.0, "log10_of_the_rate_per_s": {"r²SCAN+rVV10": 4.0, "HSE06+D3(BJ)": -0.2, "rev-vdW-DF2": 5.2, "RPBE+D3(0)": 7.4}, "spread_in_decades": 7.7}, "at_400_C": {"the_gas's_entropy_J_per_mol_K_without_its_orbital_degeneracy": 230, "log10_of_arrivals_per_s": 8.4, "log10_of_the_prefactor_per_s": 5.5, "log10_of_the_rate_per_s": {"r²SCAN+rVV10": 5.0, "HSE06+D3(BJ)": 3.1, "rev-vdW-DF2": 5.5, "RPBE+D3(0)": 6.5}, "spread_in_decades": 3.4}}, "top_of_the_path": {"height_A": 0.0, "from_the_axis_A": 0.02, "tilt_degrees": 87, "own_bonds_A": ["N–O 1.173"], "closest_contacts_A": ["N to H 2.22", "N to H 2.23", "O to H 2.23", "O to H 2.24", "N to H 2.37", "N to H 2.38"], "bader_charge_e": -0.18, "widening_A": {"H": 0.04}, "largest_move_of_a_sheet_atom_A": 1.01, "cell_moment_muB": {"r²SCAN+rVV10": 1.0, "HSE06+D3(BJ)": 1.0, "rev-vdW-DF2": 1.0, "RPBE+D3(0)": 1.0}, "energy_of_deforming_the_sheet_alone_eV": 0.15}, "path": {"about": "In r²SCAN+rVV10 on the quicker settings and the coarser mesh, with the smearing's entropy. Here energies count from the first image, in which the gas is already near the sheet. The images include the saddles that were climbed. The others are only roughly relaxed, on springs, and can lie a few per cent over those. Of two humps that mirror each other only one was climbed.", "images_height_A": [3.38, 2.99, 2.61, 2.25, 1.95, 1.87, 1.71, 1.57, 1.44, 1.04, 0.68, 0.34, 0.0, -0.35, -0.69, -1.04, -1.37, -1.53, -1.52, -1.59, -1.69, -2.14, -2.05, -2.33, -2.63, -3.0, -3.38], "images_eV": [0.0, -0.04, -0.07, -0.07, -0.06, -0.08, -0.09, -0.1, -0.09, -0.03, 0.06, 0.13, 0.15, 0.12, 0.05, -0.03, -0.09, -0.09, -0.05, 0.0, 0.08, -0.04, 0.0, -0.03, -0.04, -0.03, 0.0], "images_tilt_degrees": [55, 57, 60, 64, 68, 76, 81, 84, 83, 84, 83, 82, 87, 98, 103, 97, 93, 87, 80, 80, 85, 82, 93, 97, 101, 106, 108], "images_cell_moment_muB": [1.0, 1.0, 1.0, 1.0, 1.0, 1.0, 1.0, 1.0, 1.0, 1.0, 1.0, 1.0, 1.0, 1.0, 1.0, 1.0, 1.0, 1.0, 1.0, 1.0, 1.0, 1.0, 1.0, 1.0, 1.0, 1.0, 1.0], "saddles": [{"height_A": 0.0, "eV": 0.15}, {"height_A": -2.14, "eV": -0.04}]}, "structures": {"about": "Cartesian positions in Å, from r²SCAN+rVV10, of the guest and then of 30 of the sheet's atoms about its way.", "cell": [[14.736, 8.508, 0.0], [-14.736, 8.508, 0.0], [0.0, 0.0, 14.0]], "empty": ["C 3.09 -1.78 -0.01", "C 4.32 -2.49 0.00", "C 3.11 -0.38 -0.01", "C 4.28 0.34 -0.01", "C -4.32 2.49 0.00", "C -3.09 1.78 0.01", "C -1.88 2.50 0.01", "C -1.85 3.88 0.00", "C -0.60 4.61 0.00", "C 0.62 3.96 0.00", "C 3.12 2.51 0.00", "C 4.29 1.79 0.00", "C 1.84 4.62 0.00", "C 3.09 3.90 0.00", "C -0.62 -3.96 0.00", "C 0.60 -4.61 0.00", "C 1.85 -3.88 0.00", "C 1.88 -2.50 -0.01", "C -4.29 -1.79 0.00", "C -3.12 -2.51 0.00", "C -4.28 -0.34 0.01", "C -3.11 0.38 0.01", "H -0.62 -2.88 0.00", "H -2.19 -1.97 0.01", "H -2.14 -0.12 0.01", "H -0.97 1.91 0.01", "H 0.62 2.88 0.00", "H 2.19 1.97 0.00", "H 2.14 0.12 -0.01", "H 0.97 -1.91 -0.01"], "top_of_the_path": ["N 0.30 0.53 -0.03", "O -0.27 -0.49 0.03", "C 3.12 -1.80 -0.66", "C 4.33 -2.50 -0.40", "C 3.15 -0.40 -0.75", "C 4.30 0.34 -0.47", "C -4.33 2.50 0.40", "C -3.12 1.80 0.66", "C -1.92 2.53 0.75", "C -1.86 3.89 0.48", "C -0.60 4.61 0.34", "C 0.61 3.95 0.25", "C 3.11 2.50 -0.22", "C 4.30 1.78 -0.32", "C 1.83 4.61 0.08", "C 3.08 3.89 -0.06", "C -0.61 -3.94 -0.25", "C 0.60 -4.61 -0.34", "C 1.86 -3.90 -0.49", "C 1.92 -2.53 -0.75", "C -4.30 -1.78 0.33", "C -3.11 -2.50 0.23", "C -4.30 -0.33 0.48", "C -3.16 0.39 0.75", "H -0.61 -2.87 -0.30", "H -2.18 -1.96 0.27", "H -2.24 -0.12 1.00", "H -1.02 2.00 1.02", "H 0.61 2.87 0.29", "H 2.18 1.96 -0.26", "H 2.24 0.12 -1.02", "H 1.02 -2.00 -1.01"]}, "notes_on_the_results": {"doubts": ["Another proposed path gave no reliable top, and could be lower."]}, "run_times": ["r²SCAN+rVV10 relaxations of the perfect sheet's unit in VASP, at eight lattice constants (2 atoms): 292 s on 8 vCPUs (AMD EPYC).", "starting structures, relaxed by the learned potential PET-MAD-S 1.6, 2 runs (94 atoms): 113 to 251 s each on 4 vCPUs (AMD EPYC).", "r²SCAN+rVV10 relaxation in VASP, with any trials of other spin states, 10 runs (94 to 96 atoms): 1,647 to 16,253 s each on 16 vCPUs (AMD EPYC, Intel Xeon).", "r²SCAN+rVV10 relaxation in VASP, with any trials of other spin states (2 atoms): 1,289 s on 8 vCPUs (Intel Xeon).", "a search for resting places and paths, by the learned potential PET-MAD-S 1.6 (96 atoms): 1,350 s on 8 vCPUs (Intel Xeon).", "r²SCAN+rVV10 relaxation of one image across its path, in VASP, 99 runs (96 atoms): 1,274 to 20,316 s each on 16 vCPUs (AMD EPYC, Intel Xeon).", "r²SCAN+rVV10 search for a saddle in VASP, which didn't settle, 3 runs (96 atoms): 25,461 to 27,047 s each on 16 vCPUs (AMD EPYC, Intel Xeon).", "r²SCAN+rVV10 search for a saddle in VASP, with the guest's vibrations and any trials of other spin states there, 2 runs (96 atoms): 15,731 to 29,059 s each on 16 vCPUs (AMD EPYC, Intel Xeon).", "single points in VASP, with any trials of other spin states, by r²SCAN+rVV10, rev-vdW-DF2, RPBE+D3(0), 3 runs (94 to 96 atoms): 10,741 to 29,707 s each on 16 vCPUs (AMD EPYC).", "single points in VASP, with any trials of other spin states, by r²SCAN+rVV10, HSE06+D3(BJ), 4 runs (94 to 96 atoms): 3,631 to 13,604 s each on 32 vCPUs (AMD EPYC, Intel Xeon).", "single points in VASP, with no result as it ran out of memory: 43,833 s on 16 vCPUs (AMD EPYC).", "single points in VASP, with any trials of other spin states, by r²SCAN+rVV10, rev-vdW-DF2, RPBE+D3(0) (96 atoms): 29,614 s on 32 vCPUs (AMD EPYC).", "single points in VASP, with any trials of other spin states, by r²SCAN+rVV10 (94 atoms): 2,378 s on 16 vCPUs (AMD EPYC).", "the guest's vibrations by finite differences, in r²SCAN+rVV10, in VASP (2 atoms): 1,518 s on 8 vCPUs (AMD EPYC).", "single points in VASP, with any trials of other spin states, by r²SCAN+rVV10, rev-vdW-DF2, RPBE+D3(0) (2 atoms): 618 s on 8 vCPUs (AMD EPYC).", "single points in VASP, with any trials of other spin states, by r²SCAN+rVV10, HSE06+D3(BJ) (2 atoms): 403 s on 8 vCPUs (AMD EPYC).", "single points in VASP, with any trials of other spin states, by r²SCAN+rVV10 (2 atoms): 184 s on 8 vCPUs (Intel Xeon)."]}